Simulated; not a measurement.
{"formula": "Ca6CuAg5", "space_group": "Cmmm", "property": "electric field gradients and quadrupole couplings", "method": {"name": "r²SCAN", "program": "dft", "known_error": "In our tests on 74 crystals, 83 quadrupole couplings of various elements lay typically 10% from the measured ones, and within 25% four times in five, though small ones can be far off."}, "notes": ["The gradients are for atoms at rest. Vzz is the tensor's principal value of largest size. A coupling is the size of eQVzz/h, for the isotope's tabulated quadrupole moment Q (Stone, IAEA, INDC(NDS)-0833, 2021). A site's number counts its element's sites in the structure's order."], "caution": "Some of these results are doubtful; see the notes after them.", "structure": {"cell": {"a": 5.176, "b": 15.522, "c": 7.334}, "sites": [["Ca", "4k", 0, 0, 0.2441], ["Ca", "8n", 0, 0.336, 0.2469], ["Cu", "2b", 0.5, 0, 0], ["Ag", "2c", 0.5, 0, 0.5], ["Ag", "4i", 0, 0.1688, 0], ["Ag", "4j", 0, 0.1681, 0.5]], "relaxed_in": "r²SCAN", "starting_structure": "a calculated one from the Alexandria database"}, "values": {"sites": {"Ca1": {"Vzz_1e21_V_per_m2": 0.05, "asymmetry": 0.11, "isotope": "43Ca", "quadrupole_coupling_size_MHz": 0.046, "highest_NQR_line_MHz": 0.01}, "Ca2": {"Vzz_1e21_V_per_m2": -0.07, "asymmetry": 0.35, "isotope": "43Ca", "quadrupole_coupling_size_MHz": 0.073, "highest_NQR_line_MHz": 0.015}, "Cu": {"Vzz_1e21_V_per_m2": 0.24, "asymmetry": 0.05, "Vzz_axis": "along b", "isotope": "63Cu", "quadrupole_coupling_size_MHz": 1.25, "highest_NQR_line_MHz": 0.626}, "Ag1": {"Vzz_1e21_V_per_m2": 1.04, "asymmetry": 0.72}, "Ag2": {"Vzz_1e21_V_per_m2": 0.64, "asymmetry": 0.41}, "Ag3": {"Vzz_1e21_V_per_m2": null}}}, "ground_state": {"method": "r²SCAN", "program": "dft", "energy_above_hull_meV_per_atom": 50, "magnetic_order": "none"}, "notes_on_the_results": {"notes": ["In 10²¹ V/m², Vzz comes out as +0.28 (asymmetry 0.38) at Ag3. That isn't given as a value, since it changes much with the k-points.", "At Cu, a coarser mesh of k-points changes the gradient by 9%.", "By Löwdin's projections, Cu's d orbitals hold 9.80 electrons, and dxy + dx²−y² − (dxz + dyz)/2 − dz² is 0.00, with z along the axis of Vzz. These counts move charge from anions to cations, so they compare only between sites with like neighbours, and to about 0.03 electron. A positive imbalance makes Vzz more positive, but uneven p orbitals, which aren't counted, often outweigh it.", "At Ca1, Ca2, Ag1 and Ag2, a coarser mesh of k-points may change the gradient by up to a quarter, or by 0.04 × 10²¹ V/m² where it is small.", "The remaining notes are on the crystal's structure and ground state.", "The crystal's relaxation began in space group P2/m with 12 atoms in the primitive cell, and ended within 0.03 Å of the higher symmetry of space group Cmmm."]}, "run_times": {"this_property": ["r²SCAN single point with electric field gradients, 2 runs (12 atoms): 22 s (300 k-points) and 30 s (576 k-points) on 16 vCPUs (AMD EPYC).", "r²SCAN single point (12 atoms, 300 k-points): 28 s on 16 vCPUs (AMD EPYC).", "Together these used 21 vCPU-minutes."]}}